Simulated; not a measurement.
{"formula": "BaPtGa2", "space_group": "Cmcm", "property": "relaxed structure and formation energy", "method": {"name": "r²SCAN", "program": "our DFT code", "known_error": "On alloys and other crystals with few anions or none in our tests, it missed measured formation enthalpies by 0.05 eV per atom and volumes by 1.5% on average. Its competing phases and elements may have used any of our builds. Put on one zero, their energies agreed within 0.13 meV per atom in nine of ten, but about one magnetic run in fifty ended in another state."}, "notes": ["A learned potential took the relaxation's first steps, and DFT finished it. No distortion of lower symmetry was looked for, except any that an order of spins or orbitals brings, so the crystal may be unstable against one.", "The values with spin–orbit coupling rest on a further run, with no atom moved. All the others leave it out. In our tests on six compounds, our DFT code and VASP differed by 0.01 eV per atom on average in the coupling's effect on the formation energy.", "The hull is built from a list of measured and predicted phases of these elements, in the same method. Most of those were relaxed by a learned potential and then loosely by DFT, which in a few left the potential's cell as it was.", "In our tests the cohesive energies of 22 transition metals missed by 0.4 eV per atom on average, and a compound carries its elements' errors in proportion.", "The states at the Fermi level are averaged over about 0.1 eV.", "The formation energy is relative to bcc Ba, fcc Pt and α-Ga.", "Our list of phases has no other structure of this formula, so none was compared."], "structure": {"cell": {"a": 4.223, "b": 12.153, "c": 7.405}, "sites": [["Ba", "4c", 0, 0.0469, 0.25], ["Pt", "4c", 0, 0.7768, 0.25], ["Ga", "8f", 0, 0.3212, 0.0595]], "relaxed_in": "r²SCAN", "before_relaxation": {"source": "a calculated one from the Alexandria database", "space_group": "Cmcm", "cell": {"a": 4.26, "b": 12.27, "c": 7.439}, "sites": [["Ba", "4c", 0, 0.0494, 0.25], ["Pt", "4c", 0, 0.7766, 0.25], ["Ga", "8f", 0, 0.3249, 0.0593]]}}, "values": {"formation_energy_eV_per_atom": -0.791, "energy_above_hull_meV_per_atom": 1, "cohesive_energy_eV_per_atom": 4.14, "band_gap_eV": 0.0, "states_at_fermi_level_per_eV_per_atom": 0.5, "unenhanced_sommerfeld_coefficient_mJ_per_K2_per_mol_of_atoms": 1.19, "density_g_per_cm3": 8.25, "volume_Å3_per_atom": 23.76, "magnetic_order": "none", "formation_energy_with_spin_orbit_eV_per_atom": -0.779, "band_gap_with_spin_orbit_eV": 0.0, "states_at_fermi_level_with_spin_orbit_per_eV_per_atom": 0.49, "dimensions_of_bonding": 3, "is_polar": false, "nearest_neighbours_Å": {"Pt–Ga": 2.58, "Ba–Pt": 3.28}, "neighbours": {"Ba": "3 Pt (1 at 3.28 and 2 at 3.50 Å), 10 Ga (4 at 3.50, 2 at 3.62 and 4 at 3.74 Å) and 4 Ba (2 at 3.87 and 2 at 4.22 Å)", "Pt": "6 Ga (2 at 2.58 and 4 at 2.60 Å) and 3 Ba (1 at 3.28 and 2 at 3.50 Å)", "Ga": "3 Pt (1 at 2.58 and 2 at 2.60 Å), 3 Ga (1 at 2.82 and 2 at 2.87 Å) and 5 Ba (2 at 3.50, 1 at 3.62 and 2 at 3.74 Å)"}, "lowest_mixture_of_other_formulas": [{"formula": "BaPtGa", "space_group": "P2_13", "share_of_atoms": 0.375, "formation_energy_eV_per_atom": -0.92, "structure_is_from": "OQMD"}, {"formula": "BaGa4", "space_group": "I4/mmm", "share_of_atoms": 0.312, "formation_energy_eV_per_atom": -0.509, "structure_is_from": "the Materials Project"}, {"formula": "BaPt2Ga2", "space_group": "P2_1/c", "share_of_atoms": 0.312, "formation_energy_eV_per_atom": -0.92, "structure_is_from": "the Materials Project"}], "energy_above_that_mixture_meV_per_atom": 1}, "notes_on_the_results": {"notes": ["The relaxed crystal is itself among the listed phases, one built by analogy with a form of BaPtIn₂.", "No moments survive from a start with parallel spins."]}, "run_times": {"relaxation_and_ground_state": ["The learned potential PET-MAD, first guess at the structure, which DFT may not use (8 atoms): 14 s on 4 vCPUs (AMD EPYC).", "Our DFT code, r²SCAN single point, 4 runs (8 atoms): from 10 s (162 k-points, light settings) to 23 s (480 k-points) on 4 vCPUs (AMD EPYC), summing to 62 s.", "Our DFT code, r²SCAN relaxation (8 atoms, 225 k-points, 5 steps): 10 s on 16 vCPUs (AMD EPYC).", "Our DFT code, r²SCAN single point with band energies (8 atoms, 240 k-points, bands at 208 k-points): 11 s on 16 vCPUs (AMD EPYC).", "Our DFT code, r²SCAN single point with density of states (8 atoms, 96 k-points, 768-point k-mesh for the density of states): 21 s on 4 vCPUs (AMD EPYC).", "Our DFT code, r²SCAN+SOC single point with density of states (8 atoms, 96 k-points, 768-point k-mesh for the density of states): 25 s on 16 vCPUs (AMD EPYC).", "Together these used 19 vCPU-minutes."]}}